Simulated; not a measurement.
{"series": "A molecule breaks one of a surface atom's bonds (the etchant: HX; the proton's relay: none; the surface: Si₀.₅Ge₀.₅(100)-(2×1), with one X on each dimer atom; the site: atom 50, (*Si)₂(*SiX)GeX; the bond: to *SiX (a dimer bond); the atom's end groups: X; the atom's bonds to the solid: 3)", "what_changes": "the halogen X", "about": "These values are gathered from the members' own records, and the series may have further members that aren't given here. A pair of members is compared in the methods that have both. The methods disagree on it if two put it in opposite orders, each by more than any stated margin, and it's otherwise too close to tell if one is within that margin. Signs are counted likewise. A percentage is null where the mean size is within the margin. Agreement between methods doesn't show that they're right.", "quantities": [{"quantity": "the barrier from the lowest earlier minimum on the surface to the saddle, in eV", "methods_and_checks": ["Plane-wave PAW DFT on slabs in the DFT code, with no zero-point terms. A learned potential proposed the structures, r²SCAN+rVV10 converged them, and any other method is a single point on those. Where 17 saddles from the same search were set against experiments, mostly for small molecules on silicon and metals, r²SCAN+rVV10's energy from the gas was off by 0.38 eV on average (70% of their mean size), and too low in 16. Against seven measured activation energies of eliminations from silanes, halodisilanes and germanes in the gas, r²SCAN+rVV10 with zero-point terms was off by 0.18 eV on average (8%), and missed our mark on the changes between like reactions (0.28 eV off, or about 100% of their mean size). On those molecules ωB97M-V (7%) and CCSD(T) (5%) met our marks. The highest step of one atom's removal didn't predict the measured activation energies of eight whole etches of Si and SiO₂, and missed our mark. Three of those, all by halogens or their atoms, had a stage for which no path to a stable product was found, and the other five were off by 0.8 eV on average (about 80%). RPBE has no dispersion term, so can put a state that dispersion binds, as it does a large adsorbed molecule, far too high. The methods' agreement is therefore also counted without it."], "members": [{"member": "F", "note": "Its own record lists a doubt.", "r²SCAN+rVV10": 1.69, "HSE06-D3(BJ)": 1.72, "rev-vdW-DF2": 1.54, "RPBE": 1.56, "ωB97M-V": 1.86}, {"member": "Cl", "note": "Its own record lists a doubt.", "r²SCAN+rVV10": 1.67, "HSE06-D3(BJ)": 1.85, "rev-vdW-DF2": 1.57, "RPBE": 2.22, "ωB97M-V": 1.94}], "agreement": {"margin": 0.03, "all methods but RPBE": {"on_each_member's_sign": {"agree": 2, "disagree": 0}, "on_each_pair's_order": {"agree": 0, "disagree": 0, "too_close_to_tell": 1}}, "all methods": {"on_each_member's_sign": {"agree": 2, "disagree": 0}, "on_each_pair's_order": {"agree": 0, "disagree": 0, "too_close_to_tell": 1}}, "HSE06-D3(BJ) against r²SCAN+rVV10": {"on_each_member's_sign": {"agree": 2, "disagree": 0}, "on_each_pair's_order": {"agree": 0, "disagree": 0, "too_close_to_tell": 1}, "mean_difference": 0.105, "mean_absolute_difference_as_percent_of_the_mean_size": 6.3, "mean_absolute_difference_in_changes_between_members_as_percent_of_their_mean_size": null}, "rev-vdW-DF2 against r²SCAN+rVV10": {"on_each_member's_sign": {"agree": 2, "disagree": 0}, "on_each_pair's_order": {"agree": 0, "disagree": 0, "too_close_to_tell": 1}, "mean_difference": -0.125, "mean_absolute_difference_as_percent_of_the_mean_size": 7.4, "mean_absolute_difference_in_changes_between_members_as_percent_of_their_mean_size": null}, "ωB97M-V against r²SCAN+rVV10": {"on_each_member's_sign": {"agree": 2, "disagree": 0}, "on_each_pair's_order": {"agree": 0, "disagree": 0, "too_close_to_tell": 1}, "mean_difference": 0.22, "mean_absolute_difference_as_percent_of_the_mean_size": 13.1, "mean_absolute_difference_in_changes_between_members_as_percent_of_their_mean_size": null}, "RPBE against r²SCAN+rVV10": {"on_each_member's_sign": {"agree": 2, "disagree": 0}, "on_each_pair's_order": {"agree": 0, "disagree": 0, "too_close_to_tell": 1}, "mean_difference": 0.21, "mean_absolute_difference_as_percent_of_the_mean_size": 20.2, "mean_absolute_difference_in_changes_between_members_as_percent_of_their_mean_size": null}}}, {"quantity": "the largest rise on the whole way from the reactants to the products, any desorption included, in eV", "methods_and_checks": ["Plane-wave PAW DFT on slabs in the DFT code, with no zero-point terms. A learned potential proposed the structures, r²SCAN+rVV10 converged them, and any other method is a single point on those. Where 17 saddles from the same search were set against experiments, mostly for small molecules on silicon and metals, r²SCAN+rVV10's energy from the gas was off by 0.38 eV on average (70% of their mean size), and too low in 16. Against seven measured activation energies of eliminations from silanes, halodisilanes and germanes in the gas, r²SCAN+rVV10 with zero-point terms was off by 0.18 eV on average (8%), and missed our mark on the changes between like reactions (0.28 eV off, or about 100% of their mean size). On those molecules ωB97M-V (7%) and CCSD(T) (5%) met our marks. The highest step of one atom's removal didn't predict the measured activation energies of eight whole etches of Si and SiO₂, and missed our mark. Three of those, all by halogens or their atoms, had a stage for which no path to a stable product was found, and the other five were off by 0.8 eV on average (about 80%). RPBE has no dispersion term, so can put a state that dispersion binds, as it does a large adsorbed molecule, far too high. The methods' agreement is therefore also counted without it."], "members": [{"member": "F", "note": "Its own record lists a doubt.", "r²SCAN+rVV10": 1.69, "HSE06-D3(BJ)": 1.72, "rev-vdW-DF2": 1.54, "RPBE": 1.56, "ωB97M-V": 1.86}, {"member": "Cl", "note": "Its own record lists a doubt.", "r²SCAN+rVV10": 1.67, "HSE06-D3(BJ)": 1.85, "rev-vdW-DF2": 1.57, "RPBE": 2.26, "ωB97M-V": 1.94}], "agreement": {"margin": 0.03, "all methods but RPBE": {"on_each_member's_sign": {"agree": 2, "disagree": 0}, "on_each_pair's_order": {"agree": 0, "disagree": 0, "too_close_to_tell": 1}}, "all methods": {"on_each_member's_sign": {"agree": 2, "disagree": 0}, "on_each_pair's_order": {"agree": 0, "disagree": 0, "too_close_to_tell": 1}}, "HSE06-D3(BJ) against r²SCAN+rVV10": {"on_each_member's_sign": {"agree": 2, "disagree": 0}, "on_each_pair's_order": {"agree": 0, "disagree": 0, "too_close_to_tell": 1}, "mean_difference": 0.105, "mean_absolute_difference_as_percent_of_the_mean_size": 6.3, "mean_absolute_difference_in_changes_between_members_as_percent_of_their_mean_size": null}, "rev-vdW-DF2 against r²SCAN+rVV10": {"on_each_member's_sign": {"agree": 2, "disagree": 0}, "on_each_pair's_order": {"agree": 0, "disagree": 0, "too_close_to_tell": 1}, "mean_difference": -0.125, "mean_absolute_difference_as_percent_of_the_mean_size": 7.4, "mean_absolute_difference_in_changes_between_members_as_percent_of_their_mean_size": null}, "ωB97M-V against r²SCAN+rVV10": {"on_each_member's_sign": {"agree": 2, "disagree": 0}, "on_each_pair's_order": {"agree": 0, "disagree": 0, "too_close_to_tell": 1}, "mean_difference": 0.22, "mean_absolute_difference_as_percent_of_the_mean_size": 13.1, "mean_absolute_difference_in_changes_between_members_as_percent_of_their_mean_size": null}, "RPBE against r²SCAN+rVV10": {"on_each_member's_sign": {"agree": 2, "disagree": 0}, "on_each_pair's_order": {"agree": 0, "disagree": 0, "too_close_to_tell": 1}, "mean_difference": 0.23, "mean_absolute_difference_as_percent_of_the_mean_size": 21.4, "mean_absolute_difference_in_changes_between_members_as_percent_of_their_mean_size": null}}}, {"quantity": "the saddle's energy from the gas, in eV", "methods_and_checks": ["Plane-wave PAW DFT on slabs in the DFT code, with no zero-point terms. A learned potential proposed the structures, r²SCAN+rVV10 converged them, and any other method is a single point on those. Where 17 saddles from the same search were set against experiments, mostly for small molecules on silicon and metals, r²SCAN+rVV10's energy from the gas was off by 0.38 eV on average (70% of their mean size), and too low in 16. Against seven measured activation energies of eliminations from silanes, halodisilanes and germanes in the gas, r²SCAN+rVV10 with zero-point terms was off by 0.18 eV on average (8%), and missed our mark on the changes between like reactions (0.28 eV off, or about 100% of their mean size). On those molecules ωB97M-V (7%) and CCSD(T) (5%) met our marks. The highest step of one atom's removal didn't predict the measured activation energies of eight whole etches of Si and SiO₂, and missed our mark. Three of those, all by halogens or their atoms, had a stage for which no path to a stable product was found, and the other five were off by 0.8 eV on average (about 80%). RPBE has no dispersion term, so can put a state that dispersion binds, as it does a large adsorbed molecule, far too high. The methods' agreement is therefore also counted without it."], "members": [{"member": "F", "note": "Its own record lists a doubt.", "r²SCAN+rVV10": 1.11, "HSE06-D3(BJ)": 1.26, "rev-vdW-DF2": 1.05, "RPBE": 1.45, "ωB97M-V": 1.29}, {"member": "Cl", "note": "Its own record lists a doubt.", "r²SCAN+rVV10": 1.5, "HSE06-D3(BJ)": 1.66, "rev-vdW-DF2": 1.42, "RPBE": 2.26, "ωB97M-V": 1.78}], "agreement": {"margin": 0.03, "all methods but RPBE": {"on_each_member's_sign": {"agree": 2, "disagree": 0}, "on_each_pair's_order": {"agree": 1, "disagree": 0}}, "all methods": {"on_each_member's_sign": {"agree": 2, "disagree": 0}, "on_each_pair's_order": {"agree": 1, "disagree": 0}}, "HSE06-D3(BJ) against r²SCAN+rVV10": {"on_each_member's_sign": {"agree": 2, "disagree": 0}, "on_each_pair's_order": {"agree": 1, "disagree": 0}, "mean_difference": 0.155, "mean_absolute_difference_as_percent_of_the_mean_size": 11.9, "mean_absolute_difference_in_changes_between_members_as_percent_of_their_mean_size": 2.6}, "rev-vdW-DF2 against r²SCAN+rVV10": {"on_each_member's_sign": {"agree": 2, "disagree": 0}, "on_each_pair's_order": {"agree": 1, "disagree": 0}, "mean_difference": -0.07, "mean_absolute_difference_as_percent_of_the_mean_size": 5.4, "mean_absolute_difference_in_changes_between_members_as_percent_of_their_mean_size": 5.1}, "ωB97M-V against r²SCAN+rVV10": {"on_each_member's_sign": {"agree": 2, "disagree": 0}, "on_each_pair's_order": {"agree": 1, "disagree": 0}, "mean_difference": 0.23, "mean_absolute_difference_as_percent_of_the_mean_size": 17.6, "mean_absolute_difference_in_changes_between_members_as_percent_of_their_mean_size": 25.6}, "RPBE against r²SCAN+rVV10": {"on_each_member's_sign": {"agree": 2, "disagree": 0}, "on_each_pair's_order": {"agree": 1, "disagree": 0}, "mean_difference": 0.55, "mean_absolute_difference_as_percent_of_the_mean_size": 42.1, "mean_absolute_difference_in_changes_between_members_as_percent_of_their_mean_size": 107.7}}}, {"quantity": "the adsorption energy, in eV", "methods_and_checks": ["Plane-wave PAW DFT on slabs in the DFT code, with no zero-point terms. A learned potential proposed the structures, r²SCAN+rVV10 converged them, and any other method is a single point on those. Where 17 saddles from the same search were set against experiments, mostly for small molecules on silicon and metals, r²SCAN+rVV10's energy from the gas was off by 0.38 eV on average (70% of their mean size), and too low in 16. Against seven measured activation energies of eliminations from silanes, halodisilanes and germanes in the gas, r²SCAN+rVV10 with zero-point terms was off by 0.18 eV on average (8%), and missed our mark on the changes between like reactions (0.28 eV off, or about 100% of their mean size). On those molecules ωB97M-V (7%) and CCSD(T) (5%) met our marks. The highest step of one atom's removal didn't predict the measured activation energies of eight whole etches of Si and SiO₂, and missed our mark. Three of those, all by halogens or their atoms, had a stage for which no path to a stable product was found, and the other five were off by 0.8 eV on average (about 80%). RPBE has no dispersion term, so can put a state that dispersion binds, as it does a large adsorbed molecule, far too high. The methods' agreement is therefore also counted without it."], "members": [{"member": "F", "note": "Its own record lists a doubt.", "r²SCAN+rVV10": -0.58, "HSE06-D3(BJ)": -0.46, "rev-vdW-DF2": -0.49, "RPBE": -0.11, "ωB97M-V": -0.56}, {"member": "Cl", "note": "Its own record lists a doubt.", "r²SCAN+rVV10": -0.16, "HSE06-D3(BJ)": -0.18, "rev-vdW-DF2": -0.15, "RPBE": 0.04, "ωB97M-V": -0.16}], "agreement": {"margin": 0.03, "all methods but RPBE": {"on_each_member's_sign": {"agree": 2, "disagree": 0}, "on_each_pair's_order": {"agree": 1, "disagree": 0}}, "all methods": {"on_each_member's_sign": {"agree": 1, "disagree": 1}, "on_each_pair's_order": {"agree": 1, "disagree": 0}}, "HSE06-D3(BJ) against r²SCAN+rVV10": {"on_each_member's_sign": {"agree": 2, "disagree": 0}, "on_each_pair's_order": {"agree": 1, "disagree": 0}, "mean_difference": 0.05, "mean_absolute_difference_as_percent_of_the_mean_size": 18.9, "mean_absolute_difference_in_changes_between_members_as_percent_of_their_mean_size": 33.3}, "rev-vdW-DF2 against r²SCAN+rVV10": {"on_each_member's_sign": {"agree": 2, "disagree": 0}, "on_each_pair's_order": {"agree": 1, "disagree": 0}, "mean_difference": 0.05, "mean_absolute_difference_as_percent_of_the_mean_size": 13.5, "mean_absolute_difference_in_changes_between_members_as_percent_of_their_mean_size": 19.0}, "ωB97M-V against r²SCAN+rVV10": {"on_each_member's_sign": {"agree": 2, "disagree": 0}, "on_each_pair's_order": {"agree": 1, "disagree": 0}, "mean_difference": 0.01, "mean_absolute_difference_as_percent_of_the_mean_size": 2.7, "mean_absolute_difference_in_changes_between_members_as_percent_of_their_mean_size": 4.8}, "RPBE against r²SCAN+rVV10": {"on_each_member's_sign": {"agree": 1, "disagree": 1}, "on_each_pair's_order": {"agree": 1, "disagree": 0}, "mean_difference": 0.335, "mean_absolute_difference_as_percent_of_the_mean_size": 90.5, "mean_absolute_difference_in_changes_between_members_as_percent_of_their_mean_size": 64.3}}}, {"quantity": "the reaction energy, in eV", "methods_and_checks": ["Plane-wave PAW DFT on slabs in the DFT code, with no zero-point terms. A learned potential proposed the structures, r²SCAN+rVV10 converged them, and any other method is a single point on those. Where 17 saddles from the same search were set against experiments, mostly for small molecules on silicon and metals, r²SCAN+rVV10's energy from the gas was off by 0.38 eV on average (70% of their mean size), and too low in 16. Against seven measured activation energies of eliminations from silanes, halodisilanes and germanes in the gas, r²SCAN+rVV10 with zero-point terms was off by 0.18 eV on average (8%), and missed our mark on the changes between like reactions (0.28 eV off, or about 100% of their mean size). On those molecules ωB97M-V (7%) and CCSD(T) (5%) met our marks. The highest step of one atom's removal didn't predict the measured activation energies of eight whole etches of Si and SiO₂, and missed our mark. Three of those, all by halogens or their atoms, had a stage for which no path to a stable product was found, and the other five were off by 0.8 eV on average (about 80%). RPBE has no dispersion term, so can put a state that dispersion binds, as it does a large adsorbed molecule, far too high. The methods' agreement is therefore also counted without it."], "members": [{"member": "F", "note": "Its own record lists a doubt.", "r²SCAN+rVV10": -0.87, "HSE06-D3(BJ)": -0.6, "rev-vdW-DF2": -0.68, "RPBE": -0.18, "ωB97M-V": -0.89}, {"member": "Cl", "note": "Its own record lists a doubt. It's to the lowest product found. The path's own is +0.16 eV in r²SCAN+rVV10. ", "r²SCAN+rVV10": -0.14, "HSE06-D3(BJ)": -0.11, "rev-vdW-DF2": -0.03, "RPBE": 0.89, "ωB97M-V": -0.26}], "agreement": {"margin": 0.03, "all methods but RPBE": {"on_each_member's_sign": {"agree": 1, "disagree": 0, "too_close_to_tell": 1}, "on_each_pair's_order": {"agree": 1, "disagree": 0}}, "all methods": {"on_each_member's_sign": {"agree": 1, "disagree": 1}, "on_each_pair's_order": {"agree": 1, "disagree": 0}}, "HSE06-D3(BJ) against r²SCAN+rVV10": {"on_each_member's_sign": {"agree": 2, "disagree": 0}, "on_each_pair's_order": {"agree": 1, "disagree": 0}, "mean_difference": 0.15, "mean_absolute_difference_as_percent_of_the_mean_size": 29.7, "mean_absolute_difference_in_changes_between_members_as_percent_of_their_mean_size": 32.9}, "rev-vdW-DF2 against r²SCAN+rVV10": {"on_each_member's_sign": {"agree": 1, "disagree": 0, "too_close_to_tell": 1}, "on_each_pair's_order": {"agree": 1, "disagree": 0}, "mean_difference": 0.15, "mean_absolute_difference_as_percent_of_the_mean_size": 29.7, "mean_absolute_difference_in_changes_between_members_as_percent_of_their_mean_size": 11.0}, "ωB97M-V against r²SCAN+rVV10": {"on_each_member's_sign": {"agree": 2, "disagree": 0}, "on_each_pair's_order": {"agree": 1, "disagree": 0}, "mean_difference": -0.07, "mean_absolute_difference_as_percent_of_the_mean_size": 13.9, "mean_absolute_difference_in_changes_between_members_as_percent_of_their_mean_size": 13.7}, "RPBE against r²SCAN+rVV10": {"on_each_member's_sign": {"agree": 1, "disagree": 1}, "on_each_pair's_order": {"agree": 1, "disagree": 0}, "mean_difference": 0.86, "mean_absolute_difference_as_percent_of_the_mean_size": 170.3, "mean_absolute_difference_in_changes_between_members_as_percent_of_their_mean_size": 46.6}}}]}